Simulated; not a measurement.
{"formula": "BiReO4", "space_group": "Cmcm", "property": "electric field gradients and quadrupole couplings", "method": {"name": "r²SCAN", "program": "dft", "known_error": "In our tests on 74 crystals, 83 quadrupole couplings of various elements lay typically 10% from the measured ones, and within 25% four times in five, though small ones can be far off."}, "notes": ["The gradients are for atoms at rest. Vzz is the tensor's principal value of largest size. A coupling is the size of eQVzz/h, for the isotope's tabulated quadrupole moment Q (Stone, IAEA, INDC(NDS)-0833, 2021, and for Bi arXiv:2503.19488). A site's number counts its element's sites in the structure's order. The gradients are calculated with harder PAW data than usual, which can change the gradients at elements other than Bi by about a tenth.", "Spin–orbit coupling is left out, which can move the gradients at and beside Bi and Re. In our tests it moved some heavy elements' by next to nothing, and Bi's in Bi₂Se₃ by over half."], "caution": "Some of these results are doubtful; see the notes after them.", "values": {"sites": {"Bi": {"Vzz_1e21_V_per_m2": -38.1, "asymmetry": 0.16, "Vzz_axis": "along b", "isotope": "209Bi", "quadrupole_coupling_size_MHz": 389, "highest_NQR_line_MHz": 64.6}, "Re": {"Vzz_1e21_V_per_m2": 5.23, "asymmetry": 0.09, "isotope": "187Re", "quadrupole_coupling_size_MHz": 245, "highest_NQR_line_MHz": 73.4}, "O1": {"Vzz_1e21_V_per_m2": 3.48, "asymmetry": 0.49, "isotope": "17O", "quadrupole_coupling_size_MHz": 2.16, "highest_NQR_line_MHz": 0.62}, "O2": {"Vzz_1e21_V_per_m2": 5.01, "asymmetry": 0.21, "isotope": "17O", "quadrupole_coupling_size_MHz": 3.1, "highest_NQR_line_MHz": 0.923}, "O3": {"Vzz_1e21_V_per_m2": -3.14, "asymmetry": 0.38, "isotope": "17O", "quadrupole_coupling_size_MHz": 1.95, "highest_NQR_line_MHz": 0.568}}}, "structure": {"cell": {"a": 3.834, "b": 15.003, "c": 5.543}, "sites": [["Bi", "4c", 0, 0.3107, 0.25], ["Re", "4c", 0, 0.0828, 0.25], ["O", "4a", 0, 0, 0], ["O", "4c", 0, 0.5893, 0.25], ["O", "8f", 0, 0.1869, 0.0177]], "relaxed_in": "r²SCAN", "starting_structure": "a measured one from the Crystallography Open Database"}, "ground_state": {"method": "r²SCAN", "program": "dft", "energy_above_hull_meV_per_atom": 3, "magnetic_order": "none"}, "notes_on_the_results": {"notes": ["By Löwdin's projections, Bi's p orbital along the axis of Vzz holds 0.61 electrons, and the two across it 0.51 each on average. These counts move charge from anions to cations, so they compare only between sites with like neighbours, and to about 0.03 electron. In our tests an imbalance of under 0.2 electron followed the gradient poorly.", "At Re, O1, O2 and O3, a coarser mesh of k-points may change the gradient by up to a quarter, or by 0.04 × 10²¹ V/m² where it is small."]}, "run_times": {"this_property": ["r²SCAN single point with electric field gradients (12 atoms, 1,296 k-points, 800 eV cutoff): 28 s on 16 vCPUs (AMD EPYC).", "r²SCAN single point with electric field gradients (12 atoms, 560 k-points, 800 eV cutoff): 48 s on 4 vCPUs (AMD EPYC).", "r²SCAN single point (12 atoms, 560 k-points): 23 s on 4 vCPUs (AMD EPYC).", "Together these used 12 vCPU-minutes."]}}